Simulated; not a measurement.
{"formula": "BiScO3", "space_group": "R3c", "property": "spontaneous polarisation and its reversal", "method": {"name": "r²SCAN, by the Berry phase along a path from a relaxed non-polar structure, at 0 K", "program": "The DFT code, with our own scripts for that structure, the path, the branch and the barrier", "known_error": "In our tests on 22 ferroelectric phases, the polarisation at 0 K was typically 28% from the one measured at finite temperature and usually too high, by half or more in all five with barriers under 5 meV per atom. At worst it was 6.6 times the measured one in SrBi₂Ta₂O₉ and 3.5 times in Sn₂P₂S₆, or 1.9 and 2.3 times other published values, which we took up only after seeing those misses. No measurement tests the barrier or the field."}, "notes": ["The polarisation is the change from the reference, a non-polar structure halfway to the reversed crystal, on the one branch that the Berry phase follows over 7 points of a path from there to the crystal, which are interpolated and not relaxed. It is the charge that this route carries, and one that moves other atoms, or turns whole molecules, can give another size or the opposite sign.", "The reference was relaxed with its symmetry held, and is given with its own axes, origin and order of sites.", "The shifts of the crystal's sites run from the reference to the crystal, and are measured from the mean of the O atoms.", "The reference is the top of the path. Another route could be easier.", "The ideal field comes from the path's steepest slope of the energy against the polarisation, with the whole crystal turning over at once. Real crystals switch at far lower fields, by moving the walls between domains, if they don't break down first.", "Where a cation has a lone pair, as Pb, Bi and Sn can, r²SCAN can greatly overstate the polar distortion, as it did in PbTiO₃ and Sn₂P₂S₆.", "The values leave out spin–orbit coupling.", "The remaining notes are on the crystal's structure and ground state.", "With spin–orbit coupling a gap in r²SCAN is usually too narrow, so it needn't be nearer the real one than the gap without."], "caution": "Some of these results are doubtful; see the notes after them.", "structure": {"cell": {"a": 5.756, "c": 14.423}, "sites": [["Bi", "6a", 0, 0, 0], ["Sc", "6a", 0, 0, 0.2148], ["O", "18b", 0.1013, 0.359, 0.2772]], "relaxed_in": "r²SCAN", "starting_structure": "a calculated one from the Materials Project"}, "values": {"spontaneous_polarisation_μC_per_cm2": 108, "switching_barrier_upper_bound_meV_per_atom": 86.2, "polar_well_depth_upper_bound_meV_per_atom": 86.2, "ideal_switching_field_upper_bound_MV_per_cm": 13.8, "its_components_along_the_axes_μC_per_cm2": {"c": 108}, "quanta_between_branches_μC_per_cm2": {"c": 168}, "shifts_along_the_polarisation_Å": {"Bi": 0.81, "Sc": 0.3, "O": 0.0}, "reference_band_gap_eV": 2.34, "reference_energy_above_the_crystal_meV_per_atom": 86.2, "reference_structure": {"space_group": "R-3c", "cell": {"a": 5.739, "c": 13.783}, "sites": [["Bi", "6a", 0, 0, 0.25], ["Sc", "6b", 0, 0, 0], ["O", "18e", 0.4006, 0, 0.25]]}}, "ground_state": {"method": "r²SCAN", "program": "dft", "energy_above_hull_meV_per_atom": 27, "magnetic_order": "none"}, "notes_on_the_results": {"notes": ["The path has a gap at every point that was calculated.", "Another reference, in space group Pm-3m, lies 351 meV per atom above the crystal. Its unrelaxed path's barrier is 351 meV per atom. It gives the same polarisation.", "Another reference, in space group R-3c, lies 375 meV per atom above the crystal. Its unrelaxed path's barrier is 375 meV per atom. By that route the polarisation would be 59.2 μC/cm² along −c, since other atoms end in other places, and so more or less charge is carried across the crystal.", "The search went on to far references, which take a large shear, or a shift of over 1.2 Å for some atom or 0.56 Å as a root mean square. Their paths' values are printed only for comparison, since a real crystal may well not switch by so long a route.", "A far one, in space group Imma, lies 370 meV per atom above the crystal. Its unrelaxed path's barrier is 681 meV per atom, and it carries 59.2 μC/cm².", "The remaining notes are on the crystal's structure and ground state.", "Without spin–orbit coupling, a wide gap in r²SCAN of an oxide of Bi is typically within about 10% of the measured edge of absorption."]}, "run_times": {"this_property": ["r²SCAN relaxation, 6 runs (10 atoms): from 9 s (4×4×4 k-mesh, 5 steps) to 26 s (4×4×4 k-mesh, 12 steps) on 4 vCPUs (AMD EPYC), summing to 78 s.", "r²SCAN relaxation (10 atoms, 245 k-points, 2 steps): 7 s on 16 vCPUs (AMD EPYC).", "r²SCAN single point, 4 runs: from 5 s (5 atoms, 9×9×9 k-mesh) to 10 s (10 atoms, 320 k-points) on 4 vCPUs (AMD EPYC), summing to 32 s.", "r²SCAN single point with band energies, 10 runs: from 6 s (5 atoms, 128 k-points, bands at 46 k-points) to 18 s (10 atoms, 72 k-points, bands at 116 k-points) on 4 vCPUs (AMD EPYC), summing to 92 s.", "r²SCAN single point with Berry-phase polarisation, 29 runs (10 atoms): from 21 s to 59 s (both of those: 6×6×6 k-mesh) on 4 vCPUs (AMD EPYC), summing to 21 min.", "Together these used 1.7 vCPU-hours."]}}